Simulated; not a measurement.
{"formula": "Pd7P2Te", "space_group": "I4/mmm", "property": "Bader charges", "method": {"name": "r²SCAN, with Bader's analysis of the density", "program": "our DFT code", "known_error": "In our tests on over 100 crystals, our DFT code's and VASP's mean charges of an element differed by 0.01 e in the median, and by about 0.3 e at most, in perchlorates, where our DFT code's match a calculation with all the electrons."}, "notes": ["Sites are numbered by element in the order of the structure's list, and are given only where an element's atoms differ by 0.05 e or more.", "A Bader charge is not an oxidation state: in a salt it's usually smaller, and in an alloy it also counts how the atoms share the space.", "Our own script averages the atoms' charges, and gives any maximum of the density on a bond between two like atoms of a non-metal or metalloid to those atoms.", "Electrons between the atoms, as in an electride, count as an atom's unless the density has a maximum there.", "The values leave out spin–orbit coupling."], "values": {"mean_charges_e": {"Pd": -0.04, "P": 0.04, "Te": 0.18}, "charges_of_unlike_sites_e": {"Pd1": -0.15, "Pd2": 0.05, "Pd3": -0.05}, "mean_basin_volumes_Å3": {"Pd": 16.2, "P": 12.8, "Te": 20.4}}, "structure": {"cell": {"a": 4.009, "c": 19.82}, "sites": [["Pd", "2a", 0, 0, 0], ["Pd", "4d", 0, 0.5, 0.25], ["Pd", "8g", 0, 0.5, 0.1101], ["P", "4e", 0, 0, 0.1747], ["Te", "2b", 0, 0, 0.5]], "relaxed_in": "r²SCAN", "starting_structure": "a calculated one from the Alexandria database"}, "ground_state": {"method": "r²SCAN", "program": "our DFT code", "energy_above_hull_meV_per_atom": 67, "magnetic_order": "none"}, "run_times": {"this_property": ["Our DFT code, r²SCAN single point with Bader charges (10 atoms, 576 k-points): 28 s on 4 vCPUs (AMD EPYC)."]}}